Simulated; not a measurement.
{"series": "Pt adatoms at steps of Cu", "what_changes": "the step", "about": "These values are gathered from the members' own records, and the series may have further members that aren't given here. A pair of members is compared in the methods that have both. The methods disagree on it if two put it in opposite orders, each by more than any stated margin, and it's otherwise too close to tell if one is within that margin. Signs are counted likewise. A percentage is null where the mean size is within the margin. Agreement between methods doesn't show that they're right.", "quantities": [{"quantity": "barrier for hopping along the step's foot, in eV", "methods_and_checks": ["Plane-wave PAW in the DFT code. Sites and paths were searched on a learned potential that was corrected to each member's first method, and were converged in every semilocal one, while any hybrid's values are single points. The steps lie only four to six rows apart, and wider terraces weren't tried. That, the slab's thinness and its k-mesh can each move a small value by a large part of itself. A barrier for hopping is the highest saddle on the lowest route that was found from the adatom's lowest site to a copy of it, less that site's energy. Against 5 measured barriers along steps, r²SCAN+rVV10's median error is 35% (0.27 eV), and against 10 measured Ehrlich–Schwoebel barriers it is 0.15 eV (120% of their mean size), with 0.68 eV the worst. PBEsol's are 39% and 136%, and RPBE's 30% and 98%. Always guessing the median measured value would err by 18% and 0.05 eV (44%), so both miss our marks. It was noticed afterwards that one measured descent probably counts from a trap at the step's brink. Counted so, r²SCAN+rVV10's median error falls to 0.10 eV (85%), which still misses. Real steps have kinks, at which descent can be easier."], "members": [{"member": "a B step (with a triangular microfacet) of Cu(111)", "note": "Its own record lists a doubt, and the adatom is only metastable on the surface.", "r²SCAN+rVV10": 0.547, "PBEsol": 0.55, "RPBE": 0.481}, {"member": "a close-packed step of Cu(100)", "r²SCAN+rVV10": 0.513, "PBEsol": 0.513, "RPBE": 0.439}, {"member": "an A step (with a square microfacet) of Cu(111)", "note": "Its own record lists a doubt, and the adatom is only metastable on the surface.", "r²SCAN+rVV10": 0.522, "PBEsol": 0.529, "RPBE": 0.472}], "agreement": {"margin": 0.02, "all methods": {"on_each_member's_sign": {"agree": 3, "disagree": 0}, "on_each_pair's_order": {"agree": 1, "disagree": 0, "too_close_to_tell": 2}}, "PBEsol against r²SCAN+rVV10": {"on_each_member's_sign": {"agree": 3, "disagree": 0}, "on_each_pair's_order": {"agree": 2, "disagree": 0, "too_close_to_tell": 1}, "mean_difference": 0.00333, "mean_absolute_difference_as_percent_of_the_mean_size": 0.6, "mean_absolute_difference_in_changes_between_members_as_percent_of_their_mean_size": 20.6}, "RPBE against r²SCAN+rVV10": {"on_each_member's_sign": {"agree": 3, "disagree": 0}, "on_each_pair's_order": {"agree": 1, "disagree": 0, "too_close_to_tell": 2}, "mean_difference": -0.0633, "mean_absolute_difference_as_percent_of_the_mean_size": 12.0, "mean_absolute_difference_in_changes_between_members_as_percent_of_their_mean_size": 70.6}}}, {"quantity": "Ehrlich–Schwoebel barrier, by a hop, in eV", "methods_and_checks": ["Plane-wave PAW in the DFT code. Sites and paths were searched on a learned potential that was corrected to each member's first method, and were converged in every semilocal one, while any hybrid's values are single points. The steps lie only four to six rows apart, and wider terraces weren't tried. That, the slab's thinness and its k-mesh can each move a small value by a large part of itself. An Ehrlich–Schwoebel barrier is the descent's saddle less that of the terrace's hop. Against 5 measured barriers along steps, r²SCAN+rVV10's median error is 35% (0.27 eV), and against 10 measured Ehrlich–Schwoebel barriers it is 0.15 eV (120% of their mean size), with 0.68 eV the worst. PBEsol's are 39% and 136%, and RPBE's 30% and 98%. Always guessing the median measured value would err by 18% and 0.05 eV (44%), so both miss our marks. It was noticed afterwards that one measured descent probably counts from a trap at the step's brink. Counted so, r²SCAN+rVV10's median error falls to 0.10 eV (85%), which still misses. Real steps have kinks, at which descent can be easier."], "members": [{"member": "a B step (with a triangular microfacet) of Cu(111)", "note": "Its own record lists a doubt, and the adatom is only metastable on the surface.", "r²SCAN+rVV10": 0.832, "PBEsol": 0.811, "RPBE": 0.64}, {"member": "a close-packed step of Cu(100)", "r²SCAN+rVV10": 0.563, "PBEsol": 0.544, "RPBE": 0.389}, {"member": "an A step (with a square microfacet) of Cu(111)", "note": "Its own record lists a doubt, and the adatom is only metastable on the surface.", "r²SCAN+rVV10": 0.895, "PBEsol": 0.861, "RPBE": 0.691}], "agreement": {"margin": 0.02, "all methods": {"on_each_member's_sign": {"agree": 3, "disagree": 0}, "on_each_pair's_order": {"agree": 3, "disagree": 0}}, "PBEsol against r²SCAN+rVV10": {"on_each_member's_sign": {"agree": 3, "disagree": 0}, "on_each_pair's_order": {"agree": 3, "disagree": 0}, "mean_difference": -0.0247, "mean_absolute_difference_as_percent_of_the_mean_size": 3.2, "mean_absolute_difference_in_changes_between_members_as_percent_of_their_mean_size": 4.5}, "RPBE against r²SCAN+rVV10": {"on_each_member's_sign": {"agree": 3, "disagree": 0}, "on_each_pair's_order": {"agree": 3, "disagree": 0}, "mean_difference": -0.19, "mean_absolute_difference_as_percent_of_the_mean_size": 24.9, "mean_absolute_difference_in_changes_between_members_as_percent_of_their_mean_size": 9.0}}}, {"quantity": "Ehrlich–Schwoebel barrier, by exchange, in eV", "methods_and_checks": ["Plane-wave PAW in the DFT code. Sites and paths were searched on a learned potential that was corrected to each member's first method, and were converged in every semilocal one, while any hybrid's values are single points. The steps lie only four to six rows apart, and wider terraces weren't tried. That, the slab's thinness and its k-mesh can each move a small value by a large part of itself. An Ehrlich–Schwoebel barrier is the descent's saddle less that of the terrace's hop. Against 5 measured barriers along steps, r²SCAN+rVV10's median error is 35% (0.27 eV), and against 10 measured Ehrlich–Schwoebel barriers it is 0.15 eV (120% of their mean size), with 0.68 eV the worst. PBEsol's are 39% and 136%, and RPBE's 30% and 98%. Always guessing the median measured value would err by 18% and 0.05 eV (44%), so both miss our marks. It was noticed afterwards that one measured descent probably counts from a trap at the step's brink. Counted so, r²SCAN+rVV10's median error falls to 0.10 eV (85%), which still misses. Real steps have kinks, at which descent can be easier."], "members": [{"member": "a B step (with a triangular microfacet) of Cu(111)", "note": "Its own record lists a doubt, and the adatom is only metastable on the surface.", "r²SCAN+rVV10": -0.144, "PBEsol": -0.153, "RPBE": -0.133}, {"member": "a close-packed step of Cu(100)", "r²SCAN+rVV10": -0.447, "PBEsol": -0.45, "RPBE": -0.373}, {"member": "an A step (with a square microfacet) of Cu(111)", "note": "Its own record lists a doubt, and the adatom is only metastable on the surface.", "r²SCAN+rVV10": -0.104, "PBEsol": -0.106, "RPBE": -0.085}], "agreement": {"margin": 0.02, "all methods": {"on_each_member's_sign": {"agree": 3, "disagree": 0}, "on_each_pair's_order": {"agree": 3, "disagree": 0}}, "PBEsol against r²SCAN+rVV10": {"on_each_member's_sign": {"agree": 3, "disagree": 0}, "on_each_pair's_order": {"agree": 3, "disagree": 0}, "mean_difference": -0.00467, "mean_absolute_difference_as_percent_of_the_mean_size": 2.0, "mean_absolute_difference_in_changes_between_members_as_percent_of_their_mean_size": 2.0}, "RPBE against r²SCAN+rVV10": {"on_each_member's_sign": {"agree": 3, "disagree": 0}, "on_each_pair's_order": {"agree": 3, "disagree": 0}, "mean_difference": 0.0347, "mean_absolute_difference_as_percent_of_the_mean_size": 15.0, "mean_absolute_difference_in_changes_between_members_as_percent_of_their_mean_size": 18.4}}}, {"quantity": "energy at the step's foot, from the terrace, in eV", "methods_and_checks": ["Plane-wave PAW in the DFT code. Sites and paths were searched on a learned potential that was corrected to each member's first method, and were converged in every semilocal one, while any hybrid's values are single points. The steps lie only four to six rows apart, and wider terraces weren't tried. That, the slab's thinness and its k-mesh can each move a small value by a large part of itself. It is negative where the step's foot binds the adatom more strongly than the terrace does. It wasn't checked against measurements."], "members": [{"member": "a B step (with a triangular microfacet) of Cu(111)", "note": "Its own record lists a doubt, and the adatom is only metastable on the surface.", "r²SCAN+rVV10": -1.106, "RPBE": -0.843}, {"member": "a close-packed step of Cu(100)", "r²SCAN+rVV10": -0.561, "PBEsol": -0.549, "RPBE": -0.367}, {"member": "an A step (with a square microfacet) of Cu(111)", "note": "Its own record lists a doubt, and the adatom is only metastable on the surface.", "r²SCAN+rVV10": -1.101, "PBEsol": -1.098, "RPBE": -0.857}], "agreement": {"margin": 0.02, "all methods": {"on_each_member's_sign": {"agree": 3, "disagree": 0}, "on_each_pair's_order": {"agree": 2, "disagree": 0, "too_close_to_tell": 1}}, "RPBE against r²SCAN+rVV10": {"on_each_member's_sign": {"agree": 3, "disagree": 0}, "on_each_pair's_order": {"agree": 2, "disagree": 0, "too_close_to_tell": 1}, "mean_difference": 0.234, "mean_absolute_difference_as_percent_of_the_mean_size": 25.3, "mean_absolute_difference_in_changes_between_members_as_percent_of_their_mean_size": 12.7}, "PBEsol against r²SCAN+rVV10": {"on_each_member's_sign": {"agree": 2, "disagree": 0}, "on_each_pair's_order": {"agree": 1, "disagree": 0}, "mean_difference": 0.0075, "mean_absolute_difference_as_percent_of_the_mean_size": 0.9, "mean_absolute_difference_in_changes_between_members_as_percent_of_their_mean_size": 1.7}}}, {"quantity": "adsorption energy at the step's foot, in eV", "methods_and_checks": ["Plane-wave PAW in the DFT code. Sites and paths were searched on a learned potential that was corrected to each member's first method, and were converged in every semilocal one, while any hybrid's values are single points. The steps lie only four to six rows apart, and wider terraces weren't tried. That, the slab's thinness and its k-mesh can each move a small value by a large part of itself. An adsorption energy is from the clean slab and the free atom, and is negative where the atom binds. Against 26 measured adsorption energies of metal atoms, nearly all on metals, r²SCAN+rVV10's median error is 26% (0.53 eV; always guessing the measured median gives 15%), and it binds too strongly in 21. That misses our mark of 10%."], "members": [{"member": "a B step (with a triangular microfacet) of Cu(111)", "note": "Its own record lists a doubt, and the adatom is only metastable on the surface.", "r²SCAN+rVV10": -5.875, "PBEsol": -6.057, "RPBE": -4.701}, {"member": "a close-packed step of Cu(100)", "r²SCAN+rVV10": -5.952, "PBEsol": -6.127, "RPBE": -4.764}, {"member": "an A step (with a square microfacet) of Cu(111)", "note": "Its own record lists a doubt, and the adatom is only metastable on the surface.", "r²SCAN+rVV10": -5.945, "PBEsol": -6.117, "RPBE": -4.771}], "agreement": {"margin": 0.02, "all methods": {"on_each_member's_sign": {"agree": 3, "disagree": 0}, "on_each_pair's_order": {"agree": 2, "disagree": 0, "too_close_to_tell": 1}}, "PBEsol against r²SCAN+rVV10": {"on_each_member's_sign": {"agree": 3, "disagree": 0}, "on_each_pair's_order": {"agree": 2, "disagree": 0, "too_close_to_tell": 1}, "mean_difference": -0.176, "mean_absolute_difference_as_percent_of_the_mean_size": 3.0, "mean_absolute_difference_in_changes_between_members_as_percent_of_their_mean_size": 13.0}, "RPBE against r²SCAN+rVV10": {"on_each_member's_sign": {"agree": 3, "disagree": 0}, "on_each_pair's_order": {"agree": 2, "disagree": 0, "too_close_to_tell": 1}, "mean_difference": 1.18, "mean_absolute_difference_as_percent_of_the_mean_size": 19.9, "mean_absolute_difference_in_changes_between_members_as_percent_of_their_mean_size": 18.2}}}]}